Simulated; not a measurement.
{"formula": "CuNbO3", "space_group": "C2/m", "property": "Seebeck coefficient against doping and temperature", "of": {"carriers": "holes"}, "method": {"name": "Boltzmann equation at a constant relaxation time, on r²SCAN's bands with spin–orbit coupling", "program": "The DFT code and BoltzTraP2 26.3.1"}, "notes": ["BoltzTraP2 interpolated the bands from 144 k-points that symmetry leaves distinct, and misses further points near the edges by about 1 meV.", "Each mass is that of one parabolic band with as many holes and the same conductivity or Seebeck coefficient. Those are of the holes alone, and count the undoped crystal's own among them.", "The values without an axis are for grains of all orientations side by side. In so low a symmetry the axes are the conductivity's principal ones, which are found anew at each doping and temperature.", "While one sign of carrier conducts, the coefficient depends on how the relaxation time changes with energy, and not on its length. The second set of values has scattering in proportion to the density of states, which in doped crystals missed measurements by more, nearly always falling short, and sometimes had the wrong sign.", "Doping only moves the Fermi level in the static crystal's bands, which is crude at 10²¹ per cm³. Phonon drag and polarons are left out, and whether the crystal can be so doped or so heated isn't calculated.", "The remaining notes are on the crystal's structure and ground state.", "r²SCAN binds monovalent Cu in oxides too weakly against divalent Cu and the metal, by about 0.1 eV for each Cu atom in our test against measurement. So it makes Cu₂O unstable against CuO and Cu, though the real one is stable.", "r²SCAN puts Cu's and Ag's filled d levels too high, so such a compound's gap is typically 0.8 to 1.5 eV too narrow, and can close."], "caution": "Some of these results are doubtful; see the notes after them.", "values": {"net_doping_per_cm3": [1e+18, 1e+19, 1e+20, 1e+21], "seebeck_coefficient_microvolt_per_K": {"300 K": [808, 610, 411, 212], "600 K": [838, 642, 444, 243], "900 K": [-238, 545, 449, 248]}, "seebeck_coefficient_with_scattering_by_density_of_states_microvolt_per_K": {"300 K": [817, 619, 422, 234], "600 K": [867, 674, 476, 276], "900 K": [-430, 494, 474, 274]}, "seebeck_coefficient_by_axis_microvolt_per_K": {"best conducting": {"300 K": [811, 612, 414, 216], "600 K": [851, 653, 454, 255], "900 K": [-583, 652, 460, 259]}, "second": {"300 K": [812, 614, 415, 212], "600 K": [815, 628, 429, 225], "900 K": [648, 312, 429, 230]}, "third": {"300 K": [798, 599, 401, 203], "600 K": [830, 633, 434, 232], "900 K": [-23, 577, 440, 238]}}, "conductivity_over_relaxation_time_1e18_per_ohm_m_s": {"300 K": [0.0017, 0.017, 0.17, 1.6], "600 K": [0.0013, 0.013, 0.13, 1.2], "900 K": [0.006, 0.011, 0.1, 1.0]}, "conductivity_over_relaxation_time_by_axis_1e18_per_ohm_m_s": {"best conducting": {"300 K": [0.0026, 0.026, 0.26, 2.4], "600 K": [0.0021, 0.021, 0.2, 2.0], "900 K": [0.011, 0.018, 0.18, 1.8]}, "second": {"300 K": [0.0013, 0.013, 0.13, 1.3], "600 K": [0.00095, 0.0095, 0.094, 0.9], "900 K": [0.0038, 0.0093, 0.072, 0.69]}, "third": {"300 K": [0.0011, 0.011, 0.11, 1.0], "600 K": [0.00081, 0.008, 0.08, 0.76], "900 K": [0.0026, 0.0067, 0.063, 0.6]}}, "undoped_seebeck_coefficient_microvolt_per_K": {"600 K": -668, "900 K": -428}, "undoped_seebeck_coefficient_with_scattering_by_density_of_states_microvolt_per_K": {"600 K": -862, "900 K": -562}, "undoped_seebeck_coefficient_by_axis_microvolt_per_K": {"best conducting": {"600 K": -961, "900 K": -644}, "second": {"600 K": -231, "900 K": 188}, "third": {"600 K": 618, "900 K": 114}}, "undoped_conductivity_over_relaxation_time_1e18_per_ohm_m_s": {"600 K": 0.00012, "900 K": 0.007}, "undoped_conductivity_over_relaxation_time_by_axis_1e18_per_ohm_m_s": {"best conducting": {"600 K": 0.00027, "900 K": 0.015}, "second": {"600 K": 5.2e-05, "900 K": 0.0031}, "third": {"600 K": 4.4e-05, "900 K": 0.0027}}, "undoped_carriers_of_each_sign_per_cm3": {"600 K": 1.8e+16, "900 K": 1.3e+18}, "fermi_level_below_the_valence_band_top_eV": {"300 K": [-0.19, -0.14, -0.08, -0.01], "600 K": [-0.43, -0.31, -0.19, -0.06], "900 K": [-0.62, -0.49, -0.31, -0.12]}, "conductivity_mass_in_electron_masses": {"300 K": [17, 17, 17, 18], "600 K": [22, 22, 22, 23], "900 K": [27, 27, 27, 28]}, "seebeck_mass_in_electron_masses": {"300 K": [11, 11, 11, 11], "600 K": [7.4, 7.4, 7.3, 6.9], "900 K": [5.2, 5.2, 5.1, 4.8]}, "highest_power_factor_over_relaxation_time_1e10_W_per_m_K2_s": {"300 K": 7.1, "600 K": 7.2, "900 K": 6.2}, "doping_at_that_power_factor_per_cm3": {"300 K": 1e+21, "600 K": 1e+21, "900 K": 1e+21}, "seebeck_coefficient_at_that_power_factor_microvolt_per_K": {"300 K": 212, "600 K": 243, "900 K": 248}, "gap_of_these_bands_eV": 1.22}, "structure": {"cell": {"a": 9.545, "b": 8.549, "c": 6.746, "beta": 90.47}, "sites": [["Cu", "4g", 0, 0.1536, 0], ["Cu", "4i", 0.2184, 0, 0.2057], ["Nb", "4h", 0, 0.2015, 0.5], ["Nb", "4i", 0.2519, 0, 0.7297], ["O", "4i", 0.1287, 0, 0.4435], ["O", "4i", 0.3161, 0, 0.9803], ["O", "8j", 0.0956, 0.1636, 0.761], ["O", "8j", 0.131, 0.3381, 0.3913]], "relaxed_in": "r²SCAN", "starting_structure": "a measured one from the Crystallography Open Database"}, "ground_state": {"method": "r²SCAN", "program": "dft", "energy_above_hull_meV_per_atom": 32, "magnetic_order": "none"}, "notes_on_the_results": {"notes": ["The undoped crystal's own electrons and holes change the coefficient by 10 μV/K or more up to 10¹⁹ per cm³ at 900 K, and the second set's often at heavier doping and lower temperature too. Those values, of which some even have their sign reversed, hang on the gap, and on giving electrons and holes the same relaxation time. r²SCAN usually makes a gap too narrow. HSE06 gives these bands a gap of 2.19 eV.", "The holes are so heavy that they may hop rather than move in bands, which the calculation assumes.", "The bands have a gap of 1.22 eV, against a gap of 1.23 eV without spin–orbit coupling.", "Within 0.3 eV of their top, the valence bands have maxima at Γ (one valley), at the zone-boundary point k = (1, 0, −0.5) (one valley, 0.01 eV lower) and at the zone-boundary point k = (1, 0, −0.5) (one valley, 0.03 eV lower). Here k is in the reciprocal axes of the conventional cell. Valleys with a barrier of under 15 meV between them count as one.", "The undoped values hang on the gap, and the coefficient above all on the assumption that electrons and holes have the same relaxation time. At 600 K they hold only for a perfect crystal, since a real one's defects can outnumber so few carriers. At 600 K the coefficient can be tens of μV/K off, since the sums count no state over 18 kT from the Fermi level. At 300 K the gap is too wide for the sums to give them.", "The highest power factor is sought among the dopings of 10¹⁷ to 10²¹ per cm³ that give the coefficient the carriers' own sign, and leave the Fermi level within 0.5 eV of the gap. At 300, 600 and 900 K it is still rising at one of those limits."], "on_the_method": {"known_error": "In our only tests with gaps over 1 eV in r²SCAN, on three oxides and TiCoSb, whose gaps reach 2.2 eV, it fell short of all 14 measured coefficients, typically by a third."}}, "run_times": {"this_property": ["r²SCAN+SOC single point with band energies, 2 runs (20 atoms, 36 k-points): 30 s (bands at 46 k-points) and 61 s (bands at 138 k-points) on 16 vCPUs (AMD EPYC).", "BoltzTraP2, band interpolation and Boltzmann transport (20 atoms, 21 bands, 144 irreducible k-points): 5 s on 4 vCPUs (AMD EPYC).", "BoltzTraP2, band interpolation and search for valleys (20 atoms, 21 bands, 144 irreducible k-points): 2 s on 4 vCPUs (AMD EPYC).", "Together these used 25 vCPU-minutes."]}}